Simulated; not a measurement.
{"formula": "AgAuHF6", "space_group": "P1", "property": "a calculation that gave no result", "of": {"calculation": "a search for hops corrected by DFT", "settings": {"ion": "H", "by": "interstitial", "charge": 1, "directions": 1}}, "method": {"name": "a search for hops corrected by DFT, for the crystal as relaxed in r²SCAN", "program": "UPET 0.3.1, and the DFT code"}, "notes": ["The remaining notes are on the crystal's structure and ground state.", "r²SCAN can choose the wrong magnetic order, or give one to a crystal that really has none."], "caution": "The crystal's structure or ground state is in some doubt; see the notes after the results.", "structure": {"cell": {"a": 4.77, "b": 4.752, "c": 5.865, "alpha": 107.53, "beta": 97.26, "gamma": 92.25}, "sites": [["Ag", "1a", 0, 0, 0], ["Au", "1a", 0.5273, 0.685, 0.3409], ["H", "1a", 0.4696, 0.1791, 0.8259], ["F", "1a", 0.2951, 0.6951, 0.0422], ["F", "1a", 0.2633, 0.3778, 0.3556], ["F", "1a", 0.275, 0.0807, 0.743], ["F", "1a", 0.7228, 0.2953, 0.9441], ["F", "1a", 0.7975, 0.9891, 0.316], ["F", "1a", 0.7531, 0.6682, 0.6301]], "relaxed_in": "r²SCAN", "starting_structure": "a calculated one from the Alexandria database"}, "ground_state": {"method": "r²SCAN", "program": "dft", "energy_above_hull_meV_per_atom": 35, "magnetic_order": "antiferromagnetic"}, "notes_on_the_results": {"notes": ["No barrier is given for interstitial H⁺, since DFT didn't settle the saddle in 10 steps from the learned potential's structure. The search ran in the learned potential PET-OMat, in a supercell of 72 atoms that repeats every 9.5 Å, with the crystal's lattice held. The interstitial is made by adding H⁺, against a uniform background charge. That sets only the whole cell's charge, and a real interstitial may take another. As the potential relaxes it, without DFT, the interstitial can rest in several forms. Form A is a pair of H atoms 2.06 Å apart that share one H site. Form B, which is 0.07 eV higher, is at (0.74, 0.47, 0.72), with 1 F at 1.03 Å, 1 more F at 1.32 Å and 1 H at 2.10 Å. Form C, which is 0.12 eV higher, is at (0.08, 0.10, 0.56), with 1 F at 1.01 Å. Form D, which is 0.20 eV higher, is a pair of H atoms 2.64 Å apart that share one H site. In r²SCAN, with the potential's correction for the cell's size, form A is the lowest, and form B is 0.08 eV higher, form C is 0.14 eV higher and form D is 0.15 eV higher. Energies are counted from the interstitial's lowest form, and the potential's values, with the same correction for the cell's size, are in brackets. Those values, all of the potential's other figures below and the lengths of the hops come from structures that the potential relaxed and DFT didn't. The interstitial's hops calculated in r²SCAN are one from form A to form B, in which 2 atoms move, but not in step, by 2.05 and 1.41 Å, with its saddle at 0.06 eV (0.12); one from form A to form C, in which 2 atoms move, but not in step, by 1.30 and 0.76 Å, at 0.15 eV (0.18); one from form B to form D, in which the interstitial only turns in place, 2 atoms moving by 1.26 and 0.97 Å, at 0.20 eV (0.20); one from form C to form D, in which 3 atoms move, but not in step, by 3.92, 2.21 and 1.87 Å, at 0.30 eV (0.23). DFT's steps broke off before they had settled the saddle at 0.20 eV, so that energy is only the last step's, and is no result. The potential's own energies, on structures that it relaxed and DFT didn't, give 0.23 eV. Taken as they stand, DFT's give a path along a at 0.30 eV, which includes −0.12 eV for the cell's size, from structures that the potential relaxed and DFT didn't. That figure comes from a run that broke down, so it is no result. For such a defect a potential can be much farther from DFT than for a simple ion in a salt. In the supercell the potential has 0.35 eV for the saddle that limits its own easiest path, and on the same structures, with no atom moved, a second potential, MACE-MPA-0, has 0.21 eV.", "The remaining notes are on the crystal's structure and ground state.", "Without a U, the gap in r²SCAN of a compound with moments on an open d shell can be several times too narrow."]}, "run_times": {"this_calculation": ["The learned potential PET-OMat, relaxations and nudged elastic bands for an interstitial's hops, then single points of the smaller cell in MACE-MPA-0 (73 atoms, at least 24 paths, minima and saddles relaxed again with 289 atoms): 4.2 h on 16 vCPUs (Intel Xeon).", "The learned potential PET-OMat, finite-difference Hessian to precondition DFT's steps, 8 runs (73 atoms): 56 to 62 s each on 4 vCPUs (AMD EPYC), summing to 7.7 min.", "r²SCAN single point, 49 runs (73 atoms, 6 k-points, spin-polarised, charged cell): 14 to 68 s each on 16 vCPUs, summing to 28 min.", "Together these used 75 vCPU-hours."]}}